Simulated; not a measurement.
{"formula": "LaY2Pd", "space_group": "P4/mmm", "property": "orbital make-up of the electronic states", "method": {"name": "r²SCAN, with Löwdin's projections of the states", "program": "our DFT code", "known_error": "In our tests on 61 crystals, our DFT code and VASP agreed within 0.05 eV on a centre and 1 point on a share nine times in ten, but another choice of orbitals often changes a share by 10 to 60% of itself, and typically moves a centre by 0.1 eV, or by 0.3 for an early metal's d and 0.7 for a metal's p."}, "notes": ["Our DFT code projects the states on free atoms' orbitals, made orthogonal by Löwdin's method, and our own script averages over energy, so counts and shares are approximate.", "A shell's centre is the mean energy of the middle 80% of its filled states, over all its element's atoms, and its marks are the means around their 10% and 90% points. Its count includes its share of the bonds, so a formally empty shell has one too.", "Energies are from the Fermi level, and states are counted down to −12 eV, or −17 for La 5d and Y 4d. A shell may have gaps between its marks, so its centre is a mean and needn't be a level. Weight in a distant band can pull a mark far out, and the centre too.", "Densities of states are of both spins, and are converged to about 5%, except beside narrow peaks and in dips. Those at the Fermi level are averaged over about 0.1 eV, so beside a steep edge they take in its tail.", "The rest of the states lies in shells that aren't named, such as most elements' outer s, or in no orbital, as between the atoms. Most metals' empty p shells aren't projected on, so their neighbours' counts and shares take in part of that weight.", "The d shells of La and Y are wide enough to take in part of the neighbours' states, so their weight in the filled states and at the Fermi level can be too high.", "The f shell of La is empty in the free atom, so its count is mixed in from other states, and its weight in the filled states and at the Fermi level depends much on the projection."], "caution": "The crystal's structure or ground state is in some doubt; see the notes after the results.", "values": {"filled_shells": {"La 5d": {"electrons_per_atom": 2.5, "centre_eV": -0.91, "lower_mark_eV": -2.1, "upper_mark_eV": -0.3}, "La 4f": {"electrons_per_atom": 0.1, "centre_eV": -0.54, "lower_mark_eV": -1.4, "upper_mark_eV": -0.1}, "Y 4d": {"electrons_per_atom": 1.9, "centre_eV": -1.58, "lower_mark_eV": -3.7, "upper_mark_eV": -0.3}, "Pd 4d": {"electrons_per_atom": 9.3, "centre_eV": -3.36, "lower_mark_eV": -3.8, "upper_mark_eV": -2.5}}, "states_at_the_fermi_level_per_eV_per_atom": 0.59, "mean_states_per_eV_per_atom_in_ranges_from_the_fermi_level": {"−1.5 to 0 eV": 0.98, "−0.3 to 0 eV": 0.86, "0 to 0.3 eV": 0.72, "0 to 1.5 eV": 1.09}, "shares_at_the_fermi_level_percent": {"Y 4d": 47, "La 5d": 29, "Pd 4d": 5, "La 4f": 3, "the rest": 17}, "states_at_the_fermi_level_per_eV_per_atom_of_its_element": {"La 5d": 0.68, "La 4f": 0.077, "Y 4d": 0.55, "Pd 4d": 0.11}}, "structure": {"cell": {"a": 3.606, "c": 8.658}, "sites": [["La", "1a", 0, 0, 0], ["Y", "2h", 0.5, 0.5, 0.3083], ["Pd", "1b", 0, 0, 0.5]], "relaxed_in": "r²SCAN", "starting_structure": "a calculated one from the Alexandria database"}, "ground_state": {"method": "r²SCAN", "program": "our DFT code", "energy_above_hull_meV_per_atom": 52, "magnetic_order": "antiferromagnetic"}, "notes_on_the_results": {"notes": ["Within 1.5 eV of the Fermi level the density of states, per eV and atom and averaged over about 0.1 eV, is highest (1.70) at the upper end of that range. Within 1.5 eV of the Fermi level it is lowest (0.58) at +0.05 eV.", "The remaining notes are on the crystal's structure and ground state.", "Another structure of this formula, one from Alexandria in space group Pnma, lies 41 meV per atom below the crystal.", "DFT often gives a metal weak moments that the real one lacks, so this one's may not be real."]}, "run_times": {"this_property": ["Our DFT code, r²SCAN single point with density of states, 2 runs (4 atoms, 400 k-points, 2,592-point k-mesh for the density of states, spin-polarised): 95 s to 1.9 min each on 4 vCPUs (AMD EPYC)."]}}